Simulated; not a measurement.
{"formula": "Ag2CrO4", "space_group": "Pnma", "property": "a U for most anions' p and metals' d shells, and the gap", "method": {"name": "ACBN0, starting from the crystal as relaxed in r²SCAN", "program": "Octopus 16.4; Quantum ESPRESSO 7.5", "run_in": "PBEsol+U by ACBN0", "as_run": ["Octopus calculated a U, less its J, for each shell below, from its own orbitals and occupations by ACBN0, self-consistently in PBEsol, without spin or spin–orbit coupling and with no atom moved."], "by_quantity": ["band gap: PBEsol with ACBN0's U's"], "in_general": "ACBN0 gives most anions' p shells and most metals' filled or filling d shells a U, from their Hartree–Fock energy, self-consistently in PBEsol without spin–orbit coupling. Its orbitals aren't orthogonalised, which can change gaps by 1 eV. A magnet starts from its ground state's order, and its orbitals' states aren't searched. On 67 crystals, four magnetic, our tests missed measured gaps by 0.5 eV on average, and by up to 2.4. Octopus calculates the U's and the bands, and Quantum ESPRESSO checks the gap with the same U's. Our own scripts read the gaps from them."}, "notes": ["Octopus calculated a U, less its J, for each shell below, from its own orbitals and occupations by ACBN0, self-consistently in PBEsol, without spin or spin–orbit coupling and with no atom moved.", "The band edges were sought on the k-mesh, and at the ground state's own edges and nearest valleys."], "values": {"band_gap_by_ACBN0_in_eV": 1.62, "mean_U_of_the_most_electronegative_anion's_p_shell_by_ACBN0_in_eV": 3.9}, "structure": {"cell": {"a": 10.028, "b": 6.942, "c": 5.51}, "sites": [["Ag", "4a", 0, 0, 0], ["Ag", "4c", 0.1355, 0.25, 0.5086], ["Cr", "4c", 0.3176, 0.25, 0.0223], ["O", "4c", 0.1534, 0.25, 0.0782], ["O", "4c", 0.3496, 0.25, 0.729], ["O", "8d", 0.1152, 0.5566, 0.6482]], "relaxed_in": "r²SCAN", "starting_structure": "a measured one from the Crystallography Open Database"}, "notes_on_the_results": {"notes": ["Hubbard U: Ag1 4d 4.11, Ag2 4d 3.78, Cr 3d 0.58, O1 2p 4.10, O2 2p 3.61 and O3 2p 3.85 eV. No other shell gets one. A state counts towards a U by its share on that shell, so the U is smaller, often by half, where the shell's band mixes with another.", "Band gap: those U's give 1.62 eV (Quantum ESPRESSO, which checks it, gives 1.63 eV). It is indirect, and the least direct one is 1.72 eV. In plain PBEsol, on the same structure, the gap is 1.34 eV."]}, "run_times": {"this_calculation": ["Octopus, PBEsol ACBN0 self-consistent DFT+U ground state with a second run without U (28 atoms, 16 k-points, 34×42×60 real-space grid): 2.0 h on 32 vCPUs (Intel Xeon)."]}}